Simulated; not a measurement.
{"film": "amorphous In–Ga–Zn oxide (In:Ga:Zn = 1:1:2)", "defect": "an oxygen vacancy", "method": "Plane-wave PAW DFT in VASP 6.6.1, with the potentials In_d, Ga_d_GW, Zn, O and H, at 450 eV, in a periodic amorphous cell of about 72 metal atoms, made self-consistent at the one k-point (¼, ¼, ¼). Each run begins with a rough one in PBEsol, which in a charged cell gives a BRMIX warning, as it starts from neutral atoms. Every run is a single point at a structure that r²SCAN relaxed in our DFT code, in a cell that a learned potential had quenched. A defect's structure is a minimum from a search about one site. It needn't be the lowest there, nor its charge the stable one. The cell has one defect for about 100 O, and a uniform background cancels any charge. Its O are matched to the perfect film's by the least movement, which also names any vacant site, and a distance from the defect is from the nearest of that site and its H. r²SCAN and LAK are meta-GGAs, and HSE06 is a screened hybrid. A quadrupole coupling, as NMR sees it, is C_Q = eQV_zz/h, where V_zz is the largest principal value in size of the electric field gradient at the nucleus, with the atoms at rest and no spin. η is that tensor's asymmetry, from 0 to 1, and near 1 the sign of C_Q means little. Q is 2.85783 for ²H, −25.58 for ¹⁷O, 772 for ¹¹⁵In, 107 for ⁷¹Ga and 122 for ⁶⁷Zn, in mb (Pyykkö, Mol. Phys. 116, 1328, 2018), the last good to 8%. The cores are frozen, so their polarisation is left out. The atoms described are any H, any hydroxyl's O, the nearest metal to any H on metal and, where electrons are trapped, the nearby metal or pair of metals whose spheres gain most s electrons in r²SCAN. Beside an H, those must also match the metals that hold the electrons in our DFT code. If that leaves no O or no metal, the most changed one is added, which is that within 4 Å whose 1s level the defect moves most, up or down. In, Ga and Zn count as bonded to O within 2.65, 2.35 and 2.5 Å, and to H within 2.45, 2.2 and 2.25, and H to O within 1.3.", "film's_making": "The film is modelled by 8 cubic, periodic and stoichiometric cells of 162 atoms, with no surface and no hydrogen of their own. A learned potential cooled each from a melt, at 30 K/ps from 1,900 to 700 K, at no pressure. Most compositions were cooled more slowly, but those like this one then tend to crystallise. r²SCAN relaxed the cells to zero pressure, though a cube keeps a shear stress of about 1 GPa, and aged them: it put a vacancy (neutral, and +2) or a proton at each O, or a hydride beside each metal atom, relaxed, undid that and relaxed again, and kept any form that was over 0.04 eV lower with no O–O or metal–metal bond. A wider search can still find lower ones. A sputtered or ALD film isn't made so, and its structure may differ.", "known_errors": "Against PySCF's r²SCAN with all electrons in 11 small molecules, the gradients at In, Ga and Zn were on average 10 to 12% too small with the usual potentials, and 2 to 4% with semicore ones, which free the next s and p shells. With either they were about 4% too small at O, and 3% too large at H. In four cells of amorphous InGaZnO₄, semicore potentials raised In's by 10%, Ga's by 9% and Zn's by 4%. No value here is corrected for that. In five defects' cells with the usual potentials, a cutoff of 600 eV or four k-points moved an element's in r²SCAN by under 1% on average. No larger cell was tried, and no second code has repeated a film.", "lab_check": "Against seven measured couplings of Zn, Ga and O in crystalline oxides and hydroxides, r²SCAN's median miss was 20%, which misses our bar of 15%, LAK's 20% and HSE06's 18%. r²SCAN's were 20 to 26% too small at three Ga, 43% at the one Zn, and up to 17% too large at three O. With semicore potentials, which we tried afterwards, its median miss was 18%. We found none at In or H, or in a film.", "series": "Quadrupole couplings: oxygen vacancies in amorphous In–Ga–Zn oxide (In:Ga:Zn = 1:1:2)", "cell": {"name": "cell 8, site 121", "atoms_with_no_defect": "In18 Ga18 Zn36 O90", "side_Å": 12.73, "film's_density_g/cm³": 5.67}, "charge": "0", "metals_about_the_vacant_site_in_the_perfect_film": "InZn2", "atoms_within_4_Å_of_the_defect_or_described_below,_by_their_numbers_in_this_cell,_xyz_in_Å": "the vacant site: 0.00 0.00 0.00; Zn 53: -0.36 0.79 -1.36; Zn 49: 1.41 -0.70 -0.41; In 2: -1.76 -1.03 0.26; O 98: -1.48 0.06 2.09; O 136: -1.79 2.11 -0.50; Zn 37: -1.42 1.94 1.48; In 16: 2.01 1.05 2.01; O 145: 2.23 0.12 -2.10; O 83: 0.75 2.39 -1.80; O 77: 3.08 -0.04 0.55; O 114: 1.77 -2.59 -0.01; O 115: -0.74 -2.71 1.50; O 128: -1.33 -0.05 -2.92; O 125: -1.48 -2.60 -1.23; O 140: 0.48 2.48 2.03; Zn 54: -0.38 -1.35 3.00; O 158: 1.35 -0.65 3.04; O 135: -3.52 -0.30 -0.78; O 155: 2.73 2.62 0.52; Ga 28: -1.53 -1.94 -2.92; In 9: 2.89 2.04 -1.54; Ga 21: 0.63 -3.74 0.87", "about_this_form": ["In r²SCAN this form's highest filled level lies 0.3 to 0.7 eV under the conduction edge. "], "nuclei": [{"nucleus": "¹⁷O of atom 98", "is": "the most changed O within 4 Å", "neighbours_(and_how_many_O_each_metal_has)": "Zn at 1.98 Å (4 O), Zn at 2.00 Å (4 O), In at 2.15 Å (5 O), In at 2.25 Å (6 O)", "from_the_defect_Å": 2.56, "in_the_perfect_film": "Zn at 1.98 Å (4 O), Zn at 1.99 Å (4 O), In at 2.18 Å (6 O), In at 2.18 Å (6 O)", "moved_from_there_Å": 0.16, "in_the_perfect_film_in_r²SCAN": {"C_Q_MHz": -2.49, "η": 0.85}, "C_Q_MHz": {"r²SCAN": 2.74, "LAK": 2.63, "HSE06": 2.77}, "η": {"r²SCAN": 0.45, "LAK": 0.46, "HSE06": 0.47}}, {"nucleus": "⁶⁷Zn of atom 53", "is": "a metal with a share of the trapped electrons", "neighbours": "O at 1.99, 2.02 and 2.13 Å; nearest metal Zn at 2.50 Å", "from_the_defect_Å": 1.62, "in_the_perfect_film": "O at 1.91, 1.94, 1.95 and 2.13 Å; nearest metal In at 2.98 Å", "moved_from_there_Å": 0.29, "s_electrons_gained_in_r²SCAN": 0.06, "in_the_perfect_film_in_r²SCAN": {"C_Q_MHz": 25.1, "η": 0.13}, "C_Q_MHz": {"r²SCAN": 13.9, "LAK": 14.8, "HSE06": 15.0}, "η": {"r²SCAN": 0.71, "LAK": 0.67, "HSE06": 0.71}}, {"nucleus": "⁶⁷Zn of atom 49", "is": "a metal with a share of the trapped electrons", "neighbours": "O at 1.96, 2.03 and 2.06 Å; nearest metal Zn at 2.50 Å", "from_the_defect_Å": 1.63, "in_the_perfect_film": "O at 1.89, 1.94, 1.98 and 2.02 Å; nearest metal Ga at 2.89 Å", "moved_from_there_Å": 0.3, "s_electrons_gained_in_r²SCAN": 0.05, "in_the_perfect_film_in_r²SCAN": {"C_Q_MHz": 19.2, "η": 0.5}, "C_Q_MHz": {"r²SCAN": 18.0, "LAK": 18.8, "HSE06": 18.5}, "η": {"r²SCAN": 0.49, "LAK": 0.49, "HSE06": 0.49}}], "other_atoms_within_4_Å": {"columns": "the atom (and its neighbours), its distance from the defect in Å, C_Q in MHz in the perfect film in r²SCAN, the same here in r²SCAN, LAK and HSE06, and η here in r²SCAN", "rows": ["In 2 (5 O, was 6 O) 2.06 139 -126 -120 -130 0.71", "O 136 (InGaZn2) 2.81 3.82 -3.45 -3.31 -3.56 0.91", "Zn 37 (4 O) 2.82 18.1 16.2 16.7 16.4 0.40", "In 16 (5 O) 3.03 242 192 190 204 0.61", "O 145 (InGaZn) 3.07 4.43 5.07 4.76 5.21 0.25", "O 83 (In3Zn) 3.08 -1.76 1.42 1.24 1.54 0.84", "O 77 (InGaZn) 3.13 -4.68 -5.19 -4.96 -5.37 0.73", "O 114 (Ga2Zn) 3.14 5.74 6.00 5.61 6.17 0.28", "O 115 (In2GaZn) 3.19 2.48 2.30 2.15 2.43 0.69", "O 128 (InGa2Zn) 3.21 2.23 1.99 1.94 2.06 0.43", "O 125 (InGa2) 3.23 5.64 5.71 5.32 5.92 0.43", "O 140 (In2Zn2) 3.24 -2.17 -2.17 -2.07 -2.34 0.61", "Zn 54 (4 O) 3.31 -24.5 -25.4 -25.6 -26.9 0.33", "O 158 (InZn2) 3.39 4.97 4.90 4.54 5.12 0.46", "O 135 (In2Zn) 3.62 3.78 3.54 3.26 3.75 0.72", "O 155 (In2Zn2) 3.82 2.08 2.28 2.17 2.36 0.48", "Ga 28 (4 O) 3.83 -19.1 -18.8 -18.8 -19.6 0.82", "In 9 (5 O) 3.85 154 -163 -160 -173 0.91", "Ga 21 (4 O) 3.89 -8.7 -7.8 -7.8 -8.2 0.46"]}, "run_times": ["r²SCAN ground state, with core levels and field gradients, in VASP, 2 runs (161 to 162 atoms): 724 to 1,167 s each on 16 vCPUs (AMD EPYC).", "LAK ground state, with core levels and field gradients, in VASP (161 atoms): 832 s on 16 vCPUs (AMD EPYC).", "HSE06 ground state, with core levels and field gradients, in VASP (161 atoms): 3,785 s on 16 vCPUs (AMD EPYC)."]}